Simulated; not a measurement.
{"formula": "Ag2Al", "space_group": "Cm", "property": "relaxed structure and formation energy", "method": {"name": "r²SCAN", "program": "dft", "known_error": "On alloys and other crystals with few anions or none in our tests, it missed measured formation enthalpies by 0.05 eV per atom and volumes by 1.5% on average. Its competing phases and elements may have used any of our builds. Put on one zero, their energies agreed within 0.13 meV per atom in nine of ten, but about one magnetic run in fifty ended in another state."}, "notes": ["A learned potential took the relaxation's first steps, and DFT finished it. No distortion of lower symmetry was looked for, except any that an order of spins or orbitals brings, so the crystal may be unstable against one.", "The hull is built from a list of measured and predicted phases of these elements, in the same method. Most of those were relaxed by a learned potential and then loosely by DFT, which in a few left the potential's cell as it was.", "In our tests the cohesive energies of 22 transition metals missed by 0.4 eV per atom on average, and a compound carries its elements' errors in proportion.", "The states at the Fermi level are averaged over about 0.1 eV.", "A label such as Ag1 counts that element's sites, in the structure's order.", "The formation energy is relative to fcc Ag and fcc Al."], "values": {"formation_energy_eV_per_atom": -0.044, "energy_above_hull_meV_per_atom": 13, "cohesive_energy_eV_per_atom": 3.15, "band_gap_eV": 0.0, "states_at_fermi_level_per_eV_per_atom": 0.25, "unenhanced_sommerfeld_coefficient_mJ_per_K2_per_mol_of_atoms": 0.59, "density_g_per_cm3": 8.1, "volume_Å3_per_atom": 16.58, "magnetic_order": "none", "dimensions_of_bonding": 3, "is_polar": true, "nearest_neighbours_Å": {"Ag–Al": 2.72}, "neighbours": {"Ag1": "5 Al (2 at 2.75 and 3 at 2.85 Å) and 7 Ag at 2.88 to 2.93 Å [anticuboctahedron]", "Ag2": "4 Al (2 at 2.81 and 2 at 2.85 Å) and 8 Ag at 2.81 to 2.93 Å [anticuboctahedron]", "Ag3": "3 Al (2 at 2.75 and 1 at 2.83 Å) and 9 Ag at 2.81 to 2.93 Å [anticuboctahedron]", "Ag4": "4 Al (1 at 2.72, 2 at 2.74 and 1 at 2.90 Å) and 8 Ag (2 at 2.88, 2 at 2.92 and 4 at 2.93 Å) [anticuboctahedron]", "Al1": "8 Ag at 2.74 to 2.90 Å and 4 Al (2 at 2.93 and 2 at 3.05 Å) [anticuboctahedron]", "Al2": "8 Ag (1 at 2.72, 2 at 2.75 and 5 at 2.85 Å) and 4 Al (2 at 2.93 and 2 at 3.05 Å) [anticuboctahedron]"}, "lowest_mixture_of_other_formulas": [{"formula": "Ag3Al", "space_group": "R3", "share_of_atoms": 0.667, "formation_energy_eV_per_atom": -0.064, "structure_is_from": "the Materials Project"}, {"formula": "AgAl", "space_group": "Pmmn", "share_of_atoms": 0.333, "formation_energy_eV_per_atom": -0.043, "structure_is_from": "Alexandria"}], "energy_above_that_mixture_meV_per_atom": 13}, "measured": ["Measured on Ag2Al (Mg type (hP2), P63/mmc): density 8.12 g/cm³."], "structure": {"cell": {"a": 10.395, "b": 2.925, "c": 6.717, "beta": 102.99}, "sites": [["Ag", "2a", 0, 0, 0], ["Ag", "2a", 0.0577, 0, 0.5949], ["Ag", "2a", 0.3343, 0, 0.6632], ["Ag", "2a", 0.6815, 0, 0.311], ["Al", "2a", 0.3986, 0, 0.2761], ["Al", "2a", 0.7186, 0, 0.9227]], "relaxed_in": "r²SCAN", "before_relaxation": {"source": "a calculated one from the Alexandria database", "space_group": "Cm", "cell": {"a": 10.522, "b": 2.952, "c": 6.798, "beta": 103.08}, "sites": [["Ag", "2a", 0, 0, 0], ["Ag", "2a", 0.0595, 0, 0.5914], ["Ag", "2a", 0.3362, 0, 0.6628], ["Ag", "2a", 0.6855, 0, 0.3062], ["Al", "2a", 0.4017, 0, 0.2768], ["Al", "2a", 0.7172, 0, 0.9161]]}}, "notes_on_the_results": {"notes": ["Another structure of this formula, one built by analogy with a form of Ag₂Ga, in space group P-62m, lies 11 meV per atom below the crystal. That structure has a formation energy of −0.055 eV per atom and 16.5 Å³ per atom, and is listed with 9 atoms in its primitive cell. On its own mesh of k-points, that structure's gap is zero in r²SCAN.", "No lower state came from starting with parallel spins."]}, "run_times": {"relaxation_and_ground_state": ["The learned potential PET-MAD, first guess at the structure, which DFT may not use (6 atoms): 8 s on 4 vCPUs (AMD EPYC).", "r²SCAN single point, 5 runs (6 atoms): from 12 s (108 k-points, spin-polarised) to 25 s (972 k-points) on 4 vCPUs (AMD EPYC), summing to 86 s.", "r²SCAN relaxation, 2 runs (6 atoms, 5 steps): 12 s (432 k-points) and 16 s (972 k-points) on 16 vCPUs (AMD EPYC).", "r²SCAN single point with band energies (6 atoms, 480 k-points, bands at 614 k-points): 15 s on 16 vCPUs (AMD EPYC).", "Together these used 18 vCPU-minutes."]}}